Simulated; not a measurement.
{"series": "RhO(MeCp)* (MeCp is methylcyclopentadienyl, C6H7), on the clean faces of conductors", "what_changes": "the face", "about": "These values are gathered from the members' own records, and the series may have further members that aren't given here. A pair of members is compared in the methods that have both. The methods disagree on it if two put it in opposite orders, each by more than any stated margin, and it's otherwise too close to tell if one is within that margin. Signs are counted likewise. A percentage is null where the mean size is within the margin. Agreement between methods doesn't show that they're right.", "quantities": [{"quantity": "the energy of Rh(solid) + 6 CH4(g) + H2O(g) → RhO(MeCp)* + 9.5 H2(g), in eV", "methods_and_checks": ["Plane-wave PAW DFT. rev-vdW-DF2 made the structures and vibrations, from starts that learned potentials proposed, and r²SCAN+rVV10, optB88-vdW and RPBE are single points on those structures. optB88-vdW is close kin to rev-vdW-DF2, so their agreement shows little, and RPBE has no dispersion, so it binds large fragments too weakly. A star marks what is adsorbed. Each fragment is alone in its cell on a clean face, where a film that grows is crowded and rough. Energies are electronic, with no zero-point energy unless they say so. Against 9 binding energies of H, O and small molecules on Ru, Rh and Ir, derived from measurements, the mean absolute error was 0.33 eV (29% of the mean size) in rev-vdW-DF2, 0.49 (43%) in r²SCAN+rVV10, 0.33 (29%) in optB88-vdW and 0.29 (25%) in RPBE. In rev-vdW-DF2, all of them were too strong. RPBE's error is mostly that of NH₃ and two alkanes, which it binds too weakly or not at all. In rev-vdW-DF2, 7 differences between them of over 0.2 eV (0.61 on average) were 25% off, and 100% had the right sign. So rev-vdW-DF2 missed our pass mark (0.2 eV and 25%, with differences under 50% off and 85% right in sign). Trends between faces are barely tested. No measured case had a halogen, a precursor or a large ligand, or was on Mo or a compound. In all 26 whole reactions that were checked against tabulated enthalpies (of metal halides, carbonyls and RuO₄), all four methods put the way from the gaseous precursor to the film too far uphill, by a mean 1.6 to 1.9 eV a molecule (47% to 57% of the mean size). Their spread doesn't show this error, and how it's shared among the steps is unknown."], "members": [{"member": "Rh(100)", "rev-vdW-DF2": 5.05, "r²SCAN+rVV10": 5.52, "optB88-vdW": 5.03, "RPBE": 7.63}, {"member": "Rh(111)", "rev-vdW-DF2": 5.9, "r²SCAN+rVV10": 6.47, "optB88-vdW": 5.78, "RPBE": 7.83}, {"member": "Rh(211)", "note": "It has a ligand that touches its Rh only by another atom than the usual C, which is 3.45 Å away. It is 0.24 eV higher in rev-vdW-DF2 in the lowest pose found with no bond past the usual limit.", "rev-vdW-DF2": 4.46, "r²SCAN+rVV10": 4.86, "optB88-vdW": 4.48, "RPBE": 7.12}], "agreement": {"margin": 0.05, "all methods but RPBE": {"on_each_member's_sign": {"agree": 3, "disagree": 0}, "on_each_pair's_order": {"agree": 3, "disagree": 0}}, "all methods": {"on_each_member's_sign": {"agree": 3, "disagree": 0}, "on_each_pair's_order": {"agree": 3, "disagree": 0}}, "r²SCAN+rVV10 against rev-vdW-DF2": {"on_each_member's_sign": {"agree": 3, "disagree": 0}, "on_each_pair's_order": {"agree": 3, "disagree": 0}, "mean_difference": 0.48, "mean_absolute_difference_as_percent_of_the_mean_size": 9.3, "mean_absolute_difference_in_changes_between_members_as_percent_of_their_mean_size": 11.8}, "optB88-vdW against rev-vdW-DF2": {"on_each_member's_sign": {"agree": 3, "disagree": 0}, "on_each_pair's_order": {"agree": 3, "disagree": 0}, "mean_difference": -0.04, "mean_absolute_difference_as_percent_of_the_mean_size": 1.0, "mean_absolute_difference_in_changes_between_members_as_percent_of_their_mean_size": 9.7}, "RPBE against rev-vdW-DF2": {"on_each_member's_sign": {"agree": 3, "disagree": 0}, "on_each_pair's_order": {"agree": 3, "disagree": 0}, "mean_difference": 2.39, "mean_absolute_difference_as_percent_of_the_mean_size": 46.5, "mean_absolute_difference_in_changes_between_members_as_percent_of_their_mean_size": 50.7}}}]}